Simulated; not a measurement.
{"film": "amorphous In–Ga–Zn oxide (In:Ga:Zn = 3:1:1)", "defect": "two H in an oxygen vacancy", "method": "Plane-wave PAW DFT in VASP 6.6.1, with the potentials In_d, Ga_d_GW, Zn, O and H, at 450 eV, in a periodic amorphous cell of about 72 metal atoms, made self-consistent at the one k-point (¼, ¼, ¼). Each run begins with a rough one in PBEsol, which in a charged cell gives a BRMIX warning, as it starts from neutral atoms. Every run is a single point at a structure that r²SCAN relaxed in our DFT code, in a cell that a learned potential had quenched. A defect's structure is a minimum from a search about one site. It needn't be the lowest there, nor its charge the stable one. The cell has one defect for about 100 O, and a uniform background cancels any charge. Its O are matched to the perfect film's by the least movement, which also names any vacant site, and a distance from the defect is from the nearest of that site and its H. r²SCAN and LAK are meta-GGAs, and HSE06 is a screened hybrid. A shift is a core electron's binding energy, as XPS sees it, less its element's mean in the perfect cell. An initial-state shift has no hole, and is that of the depth of r²SCAN's 1s level, for the metals too. A shift with the hole comes from the cost in total energy of taking an electron from one atom's O 1s, In 3d, Ga 2p or Zn 2p shell and out of the cell, while the valence electrons relax, without spin, and the atoms and the other core electrons are held. That cost less the 1s level's depth is set against its mean over eight O, or two atoms of that metal, drawn at random from the perfect cell, and the difference is added to the initial-state shift. A defect's cell is aligned with the perfect one on the levels of the half of the atoms that lie furthest from the defect. The atoms described are any hydroxyl's O, the nearest metal to any H on metal and, where electrons are trapped, the nearby metal or pair of metals whose spheres gain most s electrons in r²SCAN. Beside an H, those must also match the metals that hold the electrons in our DFT code. If that leaves no O or no metal, the most changed one is added, which is that within 4 Å whose 1s level the defect moves most, up or down. In, Ga and Zn count as bonded to O within 2.65, 2.35 and 2.5 Å, and to H within 2.45, 2.2 and 2.25, and H to O within 1.3.", "film's_making": "The film is modelled by 8 cubic, periodic and stoichiometric cells of 168 atoms, with no surface and no hydrogen of their own. A learned potential cooled each from a melt, at 10 K/ps from 1,900 to 700 K, at no pressure. r²SCAN relaxed the cells to zero pressure, though a cube keeps a shear stress of about 1 GPa, and aged them: it put a vacancy (neutral, and +2) or a proton at each O, or a hydride beside each metal atom, relaxed, undid that and relaxed again, and kept any form that was over 0.04 eV lower with no O–O or metal–metal bond. A wider search can still find lower ones. A sputtered or ALD film isn't made so, and its structure may differ.", "known_errors": "An initial-state shift can have the wrong sign beside a defect: in our first 450 or so defects, r²SCAN's hole added 0.4 to 1.0 eV at a hydroxyl, and took 0.3 to 1.0 eV from a metal with trapped electrons, 0.2 ± 0.1 from a hydride's metal and 0.1 ± 0.2 from an O beside a vacancy. Beside a charged defect that was alone, with no free carriers, the shifts would be roughly 0.2 eV higher for each positive charge and lower for each negative one, which can be 100% of them, and that isn't added. The few drawn atoms leave the zero of the shifts with a hole unsure by about 0.04 eV, or 8% of a shift of 0.5 eV. In five defects' cells, a cutoff of 600 eV or four k-points moved r²SCAN's shifts by at most 0.01 eV, or 2% of their mean size. Between gases, such shifts were within about 5% of those of PySCF with all electrons, though each metal had only two or three gases. No larger cell was tried, and no second code has repeated a film.", "lab_check": "Against hydroxyls' measured O 1s shifts in eight crystalline hydroxides and oxyhydroxides, r²SCAN's were 14% (0.16 eV) off on average, mostly too small, which passes our bar of 25%. LAK's and HSE06's were 12% off. In amorphous InGaZnO₄, ZnGa₂O₄ and ZnAl₂O₄, seven separations of O 1s from a metal's line, less the same in that metal's own oxide, were 92% (0.23 eV) off in r²SCAN, which misses that bar, though the sources themselves scatter by 0.1 to 0.3 eV. The shifts of metal–metal bonds in GaSe and InSe had the right sign and were 33% too small, but are too few for a test. No shift at a vacancy or a hydride was checked.", "series": "XPS shifts: pairs of H in oxygen vacancies in amorphous In–Ga–Zn oxide (In:Ga:Zn = 3:1:1)", "cell": {"name": "cell 1, site 124", "atoms_with_no_defect": "In42 Ga14 Zn14 O98", "side_Å": 13.01, "film's_density_g/cm³": 6.27}, "charge": "0", "hydrogen_is": "two H on metals", "metals_about_the_vacant_site_in_the_perfect_film": "In3", "atoms_within_4_Å_of_the_defect_or_described_below,_by_their_numbers_in_this_cell,_xyz_in_Å": "the vacant site: 0.24 0.93 -1.11; H 167: 0.00 0.00 0.00; H 168: 0.15 1.52 -1.73; Zn 59: -0.95 -1.28 -0.54; In 7: 1.62 0.25 0.84; In 25: 1.63 0.74 -2.53; In 21: -1.61 1.28 -2.33; O 105: 1.61 2.29 0.69; O 156: 0.40 0.18 2.70; O 70: 0.04 -1.92 -2.02; O 159: -0.94 -2.46 1.02; O 78: 2.91 -0.03 -0.96; O 76: -2.51 -0.45 -1.42; O 162: 2.90 2.48 -2.28; O 146: -1.18 -0.19 -3.80; O 158: -1.65 2.78 -3.79; O 121: 1.49 1.80 -4.44; O 119: -2.69 -0.03 1.52; O 165: 2.11 -1.85 1.35; In 28: -1.34 -1.12 2.64; O 141: -1.22 3.08 0.79; In 24: 2.56 3.66 -0.49; O 113: -3.27 2.42 -1.55; O 106: 1.80 -0.85 -3.83; In 35: -0.11 3.17 -5.10; In 22: -3.02 2.08 0.86; Ga 45: 0.07 -1.69 -3.89; Zn 61: -3.78 -1.02 -0.07", "atoms": [{"line": "O 1s of atom 78", "is": "the most changed O within 4 Å", "neighbours_(and_how_many_O_each_metal_has)": "In at 2.15 Å (5 O), In at 2.17 Å (4 O), In at 2.24 Å (5 O), In at 2.43 Å (7 O)", "from_the_defect_Å": 2.84, "in_the_perfect_film": "In at 2.11 Å (5 O), In at 2.18 Å (5 O), In at 2.24 Å (6 O), In at 2.36 Å (7 O)", "moved_from_there_Å": 0.1, "initial-state_shift_in_r²SCAN_eV": 0.36, "of_which_the_change_from_the_perfect_film_eV": 0.18, "shift_with_the_hole_eV": {"r²SCAN": 0.09, "LAK": 0.11, "HSE06": 0.11}}, {"line": "Zn 2p of atom 59", "is": "the nearest metal to an H on metal", "neighbours": "O at 1.88, 1.96 and 1.97 Å; H at 1.68 Å; nearest metal Zn at 2.88 Å", "from_the_defect_Å": 1.68, "in_the_perfect_film": "O at 1.88, 1.93, 1.99 and 2.09 Å; nearest metal Zn at 2.74 Å", "moved_from_there_Å": 0.87, "initial-state_shift_in_r²SCAN_eV": 0.11, "of_which_the_change_from_the_perfect_film_eV": 0.29, "shift_with_the_hole_eV": {"r²SCAN": -0.21, "LAK": -0.26, "HSE06": -0.21}}, {"line": "In 3d of atom 25", "is": "the nearest metal to an H on metal", "neighbours": "O at 2.07, 2.16, 2.17 and 2.19 Å; H at 1.85 Å; nearest metal In at 3.13 Å", "from_the_defect_Å": 1.85, "in_the_perfect_film": "O at 2.06, 2.07, 2.18, 2.18 and 2.18 Å; nearest metal In at 3.11 Å", "moved_from_there_Å": 0.08, "initial-state_shift_in_r²SCAN_eV": 0.7, "of_which_the_change_from_the_perfect_film_eV": 0.59, "shift_with_the_hole_eV": {"r²SCAN": 0.45, "LAK": 0.46, "HSE06": 0.49}}], "other_atoms_within_4_Å": {"columns": "the atom (and its neighbours), its distance from the defect in Å, its initial-state shift in r²SCAN, and the change in that from the perfect film, in eV", "rows": ["In 7 (5 O and 1 H, was 6 O) 1.84 0.00 -0.29", "In 21 (4 O and 1 H, was 5 O) 1.87 0.55 0.45", "O 105 (In3) 2.64 -0.34 -0.06", "O 156 (In4) 2.73 0.00 -0.09", "O 70 (InGaZn) 2.78 -0.78 0.00", "O 159 (In3Zn) 2.82 0.04 0.11", "O 76 (InZn3) 2.92 -0.04 0.01", "O 162 (In4) 2.96 0.33 0.08", "O 146 (InGaZn2) 2.99 -0.20 0.02", "O 158 (In3) 3.01 -0.12 0.01", "O 121 (In4) 3.03 -0.02 -0.02", "O 119 (In3Zn) 3.09 -0.75 -0.01", "O 165 (In4) 3.12 0.13 -0.11", "In 28 (6 O) 3.16 -0.20 0.08", "O 141 (In2Zn) 3.22 -0.31 -0.01", "In 24 (5 O) 3.46 0.05 -0.12", "O 113 (In4) 3.54 0.48 -0.02", "O 106 (In2GaZn) 3.57 0.03 0.09", "In 35 (5 O) 3.76 0.21 -0.04", "In 22 (6 O) 3.77 0.13 -0.03", "Ga 45 (5 O) 3.82 -0.23 0.01", "Zn 61 (5 O) 3.92 0.15 0.01"]}, "initial-state_shifts_in_r²SCAN_of_the_cell's_97_O": {"mean_change_from_the_perfect_film_of_the_15_within_4_Å_eV": 0.01, "greatest_eV": {"here": 0.96, "at_the_same_sites_in_the_perfect_film": 0.86}, "number_over_+0.8_eV": {"here": 2, "at_the_same_sites_in_the_perfect_film": 3}}, "mean_seconds_for_one_hole_on_16_vCPUs,_with_the_last_two_starting_from_r²SCAN's_orbitals": {"the start in PBEsol": 209, "r²SCAN": 338, "LAK": 449, "HSE06": 2566}, "run_times": ["r²SCAN ground state, with core levels and field gradients, in VASP, 2 runs (168 to 169 atoms): 529 to 839 s each on 16 vCPUs (AMD EPYC, Intel Xeon).", "single points with a core hole in r²SCAN, then LAK, then HSE06, in VASP, 3 runs (169 atoms): 2,641 to 4,049 s each on 16 vCPUs (AMD EPYC, Intel Xeon).", "LAK ground state, with core levels and field gradients, in VASP (169 atoms): 718 s on 16 vCPUs (Intel Xeon).", "HSE06 ground state, with core levels and field gradients, in VASP (169 atoms): 3,165 s on 16 vCPUs (AMD EPYC)."]}